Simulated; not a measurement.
{"material": "LaInO₃/LaYO₃ on LaYO₃(001)", "family": "junctions of perovskite oxides", "design": {"substrate": "LaYO3", "face": "001", "first": "LaInO3", "second": "LaYO3"}, "junction": "LaInO₃/LaYO₃ on LaYO₃(001)", "structure": "perovskite", "substrate": "LaYO₃", "face": "(001)", "method": {"program": "dft", "version": "0.2.0 for most permittivities and relaxations of superlattices", "settings": "PAW at 520 eV. Each layer is relaxed in r²SCAN as a strained bulk crystal. Its band edges are those of a dielectric-dependent hybrid, which is PBE0 with its share of exact exchange set once to the inverse of the layer's electronic permittivity in r²SCAN. r²SCAN adds the shifts from a finer k-mesh and from spin–orbit coupling. The potentials at the atoms of an r²SCAN superlattice line up the two layers, whose middles are held while the interfaces relax, and the barriers are the mean of its two interfaces'."}, "check_against_measurements": {"summary": "The barrier for holes was compared with five measured junctions (Schafranek et al., 2011; Treske et al., 2015; Baniecki et al., 2017; Kim et al., 2019; Hoffmann et al., 2026), which are too few for a verdict. Two of the five are photoemission values that their authors think 0.3 and 0.4 eV too small, and two more junctions were left out since laboratories disagree. Its mean error was 0.58 eV in a value, more than the measured values' mean size of 0.34 eV, and 0.43 eV in a change between two junctions, which beats predicting no change (0.73 eV) only through one of the five. Two barriers calculated as 1.1 eV were measured as 0.16 and 0.30 eV, and one calculated as −0.54 eV as 0.15 eV. HSE06, which hadn't been chosen beforehand, did better on the same five, with 0.37 eV in a value and 0.16 eV in a change. The barrier for electrons did worse than predicting no change, with a mean error of 1.2 eV on six junctions, whose values were derived from valence offsets and gaps, or from tunnelling fits that their authors call underestimates (Kim et al., 2017 and 2019; Cho et al., 2021). Alloys and the gaps are unchecked.", "properties": {"barrier for holes": {"bar": "missed, with too few cases, an error in a change of 0.43 eV, against a bar of 0.35 and 0.73 for predicting no change, and an error in a value of 0.58 eV, against a bar of 0.17", "least_change_taken_as_resolved": "0.75 eV"}}, "failed": {"barrier for electrons": "an error in a change of 0.83 eV, against a bar of 0.13 and 0.27 for predicting no change"}}, "warnings": "An alloy is one small ordered cell, the interfaces are undoped, and the atoms don't vibrate. Whether a layer could be grown, or would relax its strain, separate or take another structure, is untested. Each bulk layer keeps a centre of inversion, so a ferroelectric is calculated unpolarised. The superlattice's free planes can polarise. In five junctions with a titanate, barring their moves in the plane changed the r²SCAN line-up by up to 0.05 eV. Relaxed in the DFT code's r²SCAN, eleven alloys' lattice constants lay from 0.1% below to 0.8% above the interpolated ones, so an alloy's strains can be out by that much. Two B cations in equal amounts are in rock-salt order, whose gap may be far from a random alloy's. The layers share an AO plane at one interface and a BO₂ plane at the other, and the barriers are the mean of the two. Those planes leave no charge even where the cations' valences differ, so any electron gas is left out.", "definitions": "The barrier for electrons is the second layer's conduction edge less the first's, and that for holes is the first's valence edge less the second's. Of the four methods, the last is the result, and the only one that the check against measurements speaks of. The substrate only sets the lattice in the plane. Strain is positive under tension, against a lattice that in an alloy is interpolated linearly between calculated ones.", "barriers_from_the_first_layer_into_the_second_eV": {"r²SCAN": {"electrons": 1.58, "holes": 0.047}, "HSE06": {"electrons": 2.022, "holes": 0.122}, "dielectric-dependent hybrid": {"electrons": 2.095, "holes": 0.2}, "that hybrid with spin–orbit coupling": {"electrons": 2.1, "holes": 0.197}}, "calculated_alignment": "straddling (type I)", "layers": [{"material": "LaInO₃", "is_an_ordered_model_of_an_alloy": false, "strains_along_the_cell_vectors_in_the_plane_percent": [2.76, 2.76], "principal_strains_in_the_plane_percent": [2.76, 2.76], "strain_along_the_growth_percent": -2.65, "mean_bonds_A": {"In–O": 2.195}, "mean_B_O_B_angles_degrees": {"in the plane": 145.8, "across the plane": 139.0}, "electronic_permittivity_r2scan": 4.54, "share_of_exact_exchange": 0.22, "orbitals_of_the_edges_r2scan": {"valence": {"O 2p": 0.943, "In 4d": 0.043, "La 4f": 0.011}, "conduction": {"O 2s": 0.234, "O 2p": 0.177, "In 5s": 0.342, "La 5s": 0.02, "La 6s": 0.22, "La 4f": 0.005}}, "gap_eV": {"r²SCAN": 3.305, "HSE06": 4.103, "dielectric-dependent hybrid": 4.559, "that hybrid with spin–orbit coupling": 4.559}, "structure_before_relaxing_A": {"symbols": ["O", "O", "O", "O", "O", "O", "O", "O", "O", "O", "O", "O", "In", "In", "In", "In", "La", "La", "La", "La"], "cell": [[6.0, 0.0, 0.0], [0.0, 6.0, 0.0], [0.0, 0.0, 8.12334]], "positions": [[1.35, 1.65, -0.203098], [4.35, 1.35, 0.203098], [1.65, 4.65, -0.203098], [4.65, 4.35, 0.203098], [0.299978, 0.0, 2.030835], [2.700022, 3.0, 2.030835], [1.35, 1.65, 4.264768], [4.35, 1.35, 3.858572], [1.65, 4.65, 4.264768], [4.65, 4.35, 3.858572], [-0.299978, 0.0, 6.092505], [3.299978, 3.0, 6.092505], [0.0, 0.0, 0.0], [3.0, 3.0, 0.0], [0.0, 0.0, 4.06167], [3.0, 3.0, 4.06167], [3.0, 0.0, 2.030835], [0.0, 3.0, 2.030835], [3.0, 0.0, 6.092505], [0.0, 3.0, 6.092505]]}, "structure_after_relaxing_A": {"symbols": ["O", "O", "O", "O", "O", "O", "O", "O", "O", "O", "O", "O", "In", "In", "In", "In", "La", "La", "La", "La"], "cell": [[6.0, 0.0, 0.0], [0.0, 6.0, 0.0], [0.0, 0.0, 8.03829]], "positions": [[1.17558, 1.829427, 7.578861], [4.17558, 1.170573, 0.459428], [1.82442, 4.829427, 7.578861], [4.82442, 4.170573, 0.459428], [0.690844, 0.294436, 2.009572], [2.309156, 3.294436, 2.009572], [1.17558, 1.829427, 4.478573], [4.17558, 1.170573, 3.559716], [1.82442, 4.829427, 4.478573], [4.82442, 4.170573, 3.559716], [5.309156, -0.294436, 6.028717], [3.690844, 2.705564, 6.028717], [0.0, 0.0, -0.0], [3.0, 3.0, -0.0], [0.0, 0.0, 4.019145], [3.0, 3.0, 4.019145], [3.058334, -0.296272, 2.009572], [-0.058334, 2.703728, 2.009572], [2.941666, 0.296272, 6.028717], [0.058334, 3.296272, 6.028717]]}}, {"material": "LaYO₃", "is_an_ordered_model_of_an_alloy": false, "strains_along_the_cell_vectors_in_the_plane_percent": [0.0, 0.0], "principal_strains_in_the_plane_percent": [0.0, 0.0], "strain_along_the_growth_percent": 0.22, "mean_bonds_A": {"Y–O": 2.265}, "mean_B_O_B_angles_degrees": {"in the plane": 140.8, "across the plane": 136.4}, "electronic_permittivity_r2scan": 4.25, "share_of_exact_exchange": 0.235, "orbitals_of_the_edges_r2scan": {"valence": {"O 2p": 0.931, "Y 4p": 0.007, "Y 4d": 0.006, "La 5p": 0.025, "La 5d": 0.017, "La 4f": 0.008}, "conduction": {"O 2p": 0.02, "Y 4d": 0.371, "La 5d": 0.129, "La 4f": 0.479}}, "gap_eV": {"r²SCAN": 4.931, "HSE06": 6.247, "dielectric-dependent hybrid": 6.854, "that hybrid with spin–orbit coupling": 6.857}, "structure_before_relaxing_A": {"symbols": ["O", "O", "O", "O", "O", "O", "O", "O", "O", "O", "O", "O", "Y", "Y", "Y", "Y", "La", "La", "La", "La"], "cell": [[6.0, 0.0, 0.0], [0.0, 6.0, 0.0], [0.0, 0.0, 8.486]], "positions": [[1.35, 1.65, -0.212132], [4.35, 1.35, 0.212132], [1.65, 4.65, -0.212132], [4.65, 4.35, 0.212132], [0.300025, 0.0, 2.1215], [2.699975, 3.0, 2.1215], [1.35, 1.65, 4.455132], [4.35, 1.35, 4.030868], [1.65, 4.65, 4.455132], [4.65, 4.35, 4.030868], [-0.300025, 0.0, 6.3645], [3.300025, 3.0, 6.3645], [0.0, 0.0, 0.0], [3.0, 3.0, 0.0], [0.0, 0.0, 4.243], [3.0, 3.0, 4.243], [3.0, 0.0, 2.1215], [0.0, 3.0, 2.1215], [3.0, 0.0, 6.3645], [0.0, 3.0, 6.3645]]}, "structure_after_relaxing_A": {"symbols": ["O", "O", "O", "O", "O", "O", "O", "O", "O", "O", "O", "O", "Y", "Y", "Y", "Y", "La", "La", "La", "La"], "cell": [[6.0, 0.0, 0.0], [0.0, 6.0, 0.0], [0.0, 0.0, 8.504661]], "positions": [[1.162047, 1.843733, 7.923066], [4.162047, 1.156267, 0.581595], [1.837953, 4.843733, 7.923066], [4.837953, 4.156267, 0.581595], [0.774697, 0.35111, 2.126165], [2.225303, 3.35111, 2.126165], [1.162047, 1.843733, 4.833925], [4.162047, 1.156267, 3.670736], [1.837953, 4.843733, 4.833925], [4.837953, 4.156267, 3.670736], [5.225303, -0.35111, 6.378496], [3.774697, 2.64889, 6.378496], [-0.0, 0.0, -0.0], [3.0, 3.0, -0.0], [0.0, -0.0, 4.25233], [3.0, 3.0, 4.25233], [3.077594, -0.268377, 2.126165], [-0.077594, 2.731623, 2.126165], [2.922406, 0.268377, 6.378496], [0.077594, 3.268377, 6.378496]]}}], "superlattice": {"thicknesses_A": {"LaInO₃": 22.1, "LaYO₃": 27.6}, "atoms_held": [1, 3, 6, 8, 11, 14, 17, 20, 23, 26, 29, 31, 34, 36, 39, 42, 45, 48, 51, 53, 56, 59, 63, 66, 70, 73, 76, 79, 82, 85, 89, 92, 95, 98, 102, 105, 108, 111, 115, 118], "structure_before_relaxing_A": {"symbols": ["O", "O", "O", "O", "O", "O", "O", "O", "O", "O", "O", "O", "O", "O", "O", "O", "O", "O", "O", "O", "O", "O", "O", "O", "O", "O", "O", "O", "O", "O", "O", "O", "O", "In", "In", "In", "In", "In", "In", "In", "In", "In", "In", "In", "La", "La", "La", "La", "La", "La", "La", "La", "La", "La", "La", "O", "O", "O", "O", "O", "O", "O", "O", "O", "O", "O", "O", "O", "O", "O", "O", "O", "O", "O", "O", "O", "O", "O", "O", "O", "O", "O", "O", "O", "O", "O", "O", "O", "O", "O", "O", "O", "O", "O", "Y", "Y", "Y", "Y", "Y", "Y", "Y", "Y", "Y", "Y", "Y", "Y", "Y", "La", "La", "La", "La", "La", "La", "La", "La", "La", "La", "La", "La", "La"], "cell": [[6.0, 0.0, 0.0], [0.0, 6.0, 0.0], [0.0, 0.0, 49.745446]], "positions": [[1.17558, 1.829427, 49.286017], [1.17558, 1.829427, 7.578861], [1.17558, 1.829427, 15.617151], [4.17558, 1.170573, 8.497718], [4.17558, 1.170573, 16.536008], [1.82442, 4.829427, 49.286017], [1.82442, 4.829427, 7.578861], [1.82442, 4.829427, 15.617151], [4.82442, 4.170573, 8.497718], [4.82442, 4.170573, 16.536008], [0.690844, 0.294436, 2.009572], [0.690844, 0.294436, 10.047862], [0.690844, 0.294436, 18.086152], [2.309156, 3.294436, 2.009572], [2.309156, 3.294436, 10.047862], [2.309156, 3.294436, 18.086152], [1.17558, 1.829427, 4.478573], [1.17558, 1.829427, 12.516863], [1.17558, 1.829427, 20.555153], [4.17558, 1.170573, 3.559716], [4.17558, 1.170573, 11.598006], [4.17558, 1.170573, 19.636296], [1.82442, 4.829427, 4.478573], [1.82442, 4.829427, 12.516863], [1.82442, 4.829427, 20.555153], [4.82442, 4.170573, 3.559716], [4.82442, 4.170573, 11.598006], [4.82442, 4.170573, 19.636296], [5.309156, 5.705564, 6.028717], [5.309156, 5.705564, 14.067007], [3.690844, 2.705564, 6.028717], [3.690844, 2.705564, 14.067007], [3.690844, 2.705564, 22.105297], [0.0, 0.0, 0.0], [0.0, 0.0, 8.03829], [0.0, 0.0, 16.07658], [3.0, 3.0, 8.03829], [3.0, 3.0, 16.07658], [0.0, 0.0, 4.019145], [0.0, 0.0, 12.057435], [0.0, 0.0, 20.095725], [3.0, 3.0, 4.019145], [3.0, 3.0, 12.057435], [3.0, 3.0, 20.095725], [3.058334, 5.703728, 2.009572], [3.058334, 5.703728, 10.047862], [3.058334, 5.703728, 18.086152], [5.941666, 2.703728, 2.009572], [5.941666, 2.703728, 10.047862], [5.941666, 2.703728, 18.086152], [2.941666, 0.296272, 6.028717], [2.941666, 0.296272, 14.067007], [0.058334, 3.296272, 6.028717], [0.058334, 3.296272, 14.067007], [0.058334, 3.296272, 22.105297], [1.162047, 1.843733, 23.649868], [1.162047, 1.843733, 32.154529], [1.162047, 1.843733, 40.65919], [4.162047, 1.156267, 24.813058], [4.162047, 1.156267, 33.317719], [4.162047, 1.156267, 41.82238], [4.162047, 1.156267, 0.581595], [1.837953, 4.843733, 23.649868], [1.837953, 4.843733, 32.154529], [1.837953, 4.843733, 40.65919], [4.837953, 4.156267, 24.813058], [4.837953, 4.156267, 33.317719], [4.837953, 4.156267, 41.82238], [4.837953, 4.156267, 0.581595], [0.774697, 0.35111, 26.357628], [0.774697, 0.35111, 34.862289], [0.774697, 0.35111, 43.36695], [2.225303, 3.35111, 26.357628], [2.225303, 3.35111, 34.862289], [2.225303, 3.35111, 43.36695], [1.162047, 1.843733, 29.065388], [1.162047, 1.843733, 37.570049], [1.162047, 1.843733, 46.07471], [4.162047, 1.156267, 27.902199], [4.162047, 1.156267, 36.40686], [4.162047, 1.156267, 44.911521], [1.837953, 4.843733, 29.065388], [1.837953, 4.843733, 37.570049], [1.837953, 4.843733, 46.07471], [4.837953, 4.156267, 27.902199], [4.837953, 4.156267, 36.40686], [4.837953, 4.156267, 44.911521], [5.225303, 5.64889, 22.105298], [5.225303, 5.64889, 30.609959], [5.225303, 5.64889, 39.11462], [5.225303, 5.64889, 47.619281], [3.774697, 2.64889, 30.609959], [3.774697, 2.64889, 39.11462], [3.774697, 2.64889, 47.619281], [0.0, 0.0, 24.231463], [0.0, 0.0, 32.736124], [0.0, 0.0, 41.240785], [3.0, 3.0, 24.231463], [3.0, 3.0, 32.736124], [3.0, 3.0, 41.240785], [3.0, 3.0, 0.0], [0.0, 0.0, 28.483793], [0.0, 0.0, 36.988454], [0.0, 0.0, 45.493115], [3.0, 3.0, 28.483793], [3.0, 3.0, 36.988454], [3.0, 3.0, 45.493115], [3.077594, 5.731623, 26.357628], [3.077594, 5.731623, 34.862289], [3.077594, 5.731623, 43.36695], [5.922406, 2.731623, 26.357628], [5.922406, 2.731623, 34.862289], [5.922406, 2.731623, 43.36695], [2.922406, 0.268377, 22.105298], [2.922406, 0.268377, 30.609959], [2.922406, 0.268377, 39.11462], [2.922406, 0.268377, 47.619281], [0.077594, 3.268377, 30.609959], [0.077594, 3.268377, 39.11462], [0.077594, 3.268377, 47.619281]]}, "structure_after_relaxing_A": {"symbols": ["O", "O", "O", "O", "O", "O", "O", "O", "O", "O", "O", "O", "O", "O", "O", "O", "O", "O", "O", "O", "O", "O", "O", "O", "O", "O", "O", "O", "O", "O", "O", "O", "O", "In", "In", "In", "In", "In", "In", "In", "In", "In", "In", "In", "La", "La", "La", "La", "La", "La", "La", "La", "La", "La", "La", "O", "O", "O", "O", "O", "O", "O", "O", "O", "O", "O", "O", "O", "O", "O", "O", "O", "O", "O", "O", "O", "O", "O", "O", "O", "O", "O", "O", "O", "O", "O", "O", "O", "O", "O", "O", "O", "O", "O", "Y", "Y", "Y", "Y", "Y", "Y", "Y", "Y", "Y", "Y", "Y", "Y", "Y", "La", "La", "La", "La", "La", "La", "La", "La", "La", "La", "La", "La", "La"], "cell": [[6.0, 0.0, 0.0], [0.0, 6.0, 0.0], [0.0, 0.0, 49.745446]], "positions": [[1.146485, 1.785518, 49.2154], [1.17558, 1.829427, 7.578861], [1.171477, 1.826012, 15.623144], [4.17558, 1.170573, 8.497718], [4.167933, 1.153694, 16.524895], [1.791412, 4.815861, 49.185295], [1.82442, 4.829427, 7.578861], [1.828557, 4.825945, 15.622949], [4.82442, 4.170573, 8.497718], [4.832042, 4.153397, 16.524453], [0.70939, 0.282706, 1.984562], [0.690844, 0.294436, 10.047862], [0.682873, 0.27873, 18.089297], [2.309472, 3.289727, 2.026072], [2.309156, 3.294436, 10.047862], [2.316479, 3.279187, 18.089421], [1.17927, 1.822323, 4.476656], [1.17558, 1.829427, 12.516863], [1.185793, 1.805524, 20.549006], [4.183621, 1.165861, 3.565794], [4.17558, 1.170573, 11.598006], [4.173142, 1.152743, 19.62242], [1.832909, 4.833369, 4.490022], [1.82442, 4.829427, 12.516863], [1.812953, 4.805072, 20.549287], [4.833574, 4.162502, 3.556052], [4.82442, 4.170573, 11.598006], [4.82531, 4.153496, 19.620216], [5.314358, 5.702903, 6.024527], [5.309156, 5.705564, 14.067007], [3.693119, 2.706917, 6.030118], [3.690844, 2.705564, 14.067007], [3.719695, 2.687699, 22.12054], [-0.022502, -0.030215, -0.06853], [0.0, 0.0, 8.03829], [-0.00192, -0.009035, 16.077056], [3.0, 3.0, 8.03829], [3.002225, 2.991121, 16.077038], [0.01213, -0.009538, 4.006878], [0.0, 0.0, 12.057435], [-0.018136, -0.015508, 20.103792], [3.001315, 3.001902, 4.024333], [3.0, 3.0, 12.057435], [3.018695, 2.984517, 20.103324], [3.063304, 5.707456, 2.039438], [3.058334, 5.703728, 10.047862], [3.04911, 5.689835, 18.075297], [5.967528, 2.681418, 2.014764], [5.941666, 2.703728, 10.047862], [5.951177, 2.690252, 18.075188], [2.948314, 0.296037, 6.03552], [2.941666, 0.296272, 14.067007], [0.06037, 3.295591, 6.027001], [0.058334, 3.296272, 14.067007], [0.063419, 3.284308, 22.068256], [1.133019, 1.889211, 23.650794], [1.162047, 1.843733, 32.154529], [1.162734, 1.83938, 40.654046], [4.176079, 1.19317, 24.806536], [4.162047, 1.156267, 33.317719], [4.169055, 1.163586, 41.824122], [4.185754, 1.106601, 0.463055], [1.861685, 4.887176, 23.64606], [1.837953, 4.843733, 32.154529], [1.834489, 4.840875, 40.655658], [4.818944, 4.19509, 24.810647], [4.837953, 4.156267, 33.317719], [4.824884, 4.165135, 41.83004], [4.879473, 4.133881, 0.431877], [0.790411, 0.373305, 26.36083], [0.774697, 0.35111, 34.862289], [0.782829, 0.352702, 43.371845], [2.207724, 3.374231, 26.361301], [2.225303, 3.35111, 34.862289], [2.207673, 3.348207, 43.363322], [1.171039, 1.848497, 29.079095], [1.162047, 1.843733, 37.570049], [1.16583, 1.827348, 46.113215], [4.181788, 1.191472, 27.882635], [4.162047, 1.156267, 36.40686], [4.1769, 1.164783, 44.890799], [1.829017, 4.848697, 29.079432], [1.837953, 4.843733, 37.570049], [1.832055, 4.830576, 46.095302], [4.818172, 4.19109, 27.883423], [4.837953, 4.156267, 36.40686], [4.817004, 4.168792, 44.90966], [5.278325, 5.686143, 22.12005], [5.223066, 5.656941, 30.608604], [5.225303, 5.64889, 39.11462], [5.240002, 5.65404, 47.627832], [3.7769, 2.656941, 30.608469], [3.774697, 2.64889, 39.11462], [3.763659, 2.636854, 47.584753], [0.02548, 0.025617, 24.24464], [0.0, 0.0, 32.736124], [0.003341, 0.000149, 41.243282], [2.97377, 3.025231, 24.244444], [3.0, 3.0, 32.736124], [2.992907, 2.998692, 41.240862], [3.023802, 2.970824, -0.069049], [0.006262, 0.016307, 28.481739], [0.0, 0.0, 36.988454], [0.006808, -0.000222, 45.495256], [2.993983, 3.016125, 28.481932], [3.0, 3.0, 36.988454], [2.983877, 2.98797, 45.482989], [3.100327, 5.749612, 26.346918], [3.077594, 5.731623, 34.862289], [3.089084, 5.725992, 43.364953], [5.899844, 2.750485, 26.346322], [5.922406, 2.731623, 34.862289], [5.901986, 2.729697, 43.369777], [2.938073, 0.283373, 22.067999], [2.920284, 0.276151, 30.614113], [2.922406, 0.268377, 39.11462], [2.909362, 0.244926, 47.642367], [0.079674, 3.276343, 30.613946], [0.077594, 3.268377, 39.11462], [0.064676, 3.267811, 47.660943]]}}, "run_times": ["r²SCAN relaxation of a strained layer in the DFT code, 4 runs (20 atoms): 37 to 68 s each on 16 vCPUs (AMD EPYC, Intel Xeon).", "r²SCAN bands and permittivity of a strained layer in the DFT code, 2 runs (20 atoms): 198 to 337 s each on 16 vCPUs (AMD EPYC, Intel Xeon).", "r²SCAN, HSE06, dielectric-dependent hybrid and spin–orbit levels of a strained layer in the DFT code, 2 runs (20 atoms): 204 to 249 s each on 16 vCPUs (AMD EPYC).", "r²SCAN relaxation of the superlattice (120 atoms): 264 s on 16 vCPUs (Intel Xeon)."]}